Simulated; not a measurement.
{"formula": "Sr2ScIrO6", "space_group": "C2/m", "property": "magnetic ground state among collinear orders", "method": {"name": "r²SCAN", "program": "dft", "known_error": "On oxides and halides that come out as metals without a U in our tests, it told rightly whether a magnet has a net moment or is an antiferromagnet in 25 of 44, and gave moments to 32 of 38 that have no magnetic order. Its competing phases and elements may have used one too. Put on one zero, their energies agreed within 0.13 meV per atom in nine of ten, but about one magnetic run in fifty ended in another state."}, "notes": ["The moments are spins alone, and a site's is that within a sphere whose radius is about 0.4 of its atom's shortest bond. That holds only a third to three quarters of a 4d or 5d ion's spin.", "A label such as O1 counts that element's sites, in the structure's order.", "The values with spin–orbit coupling rest on a further run, with no atom moved and the spins started along c. All the others leave it out.", "Without a U, r²SCAN can turn an insulating oxide or halide with moments into a metal.", "The magnetic orders were compared without spin–orbit coupling, which is strong on Ir, and can change which is lowest.", "r²SCAN can give a metal moments that are too large, or that the real one lacks, and can choose the wrong order."], "caution": "Some of these results are doubtful; see the notes after them.", "structure": {"cell": {"a": 9.757, "b": 5.629, "c": 5.68, "beta": 125.43}, "sites": [["Sr", "4i", 0.2491, 0, 0.746], ["Sc", "2a", 0, 0, 0], ["Ir", "2d", 0, 0.5, 0.5], ["O", "4i", 0.2573, 0, 0.2042], ["O", "8j", 0.0279, 0.2563, 0.2854]], "relaxed_in": "r²SCAN", "starting_structure": "a calculated one from the Materials Project"}, "values": {"magnetic_order": "ferromagnetic", "kind_of_order_is_decided_in_this_method": true, "net_moment_μB_per_formula_unit": 2.0, "magnetisation_T": 0.18, "site_moments_μB": {"Ir": 0.83, "O1": 0.13, "O2": 0.13}, "spin_polarisation_at_fermi_level_percent": -100, "whole_band_gap_of_the_insulating_spin_eV": 3.07, "with_spin_orbit": {"sizes_of_spin_moments_μB": {"Ir": 0.73}, "net_spin_moment_μB_per_formula_unit": 1.75}, "without_it_on_the_same_k_points": {"sizes_of_spin_moments_μB": {"Ir": 0.84}, "net_spin_moment_μB_per_formula_unit": 2.0}, "list_of_orders": [{"order": "parallel spins", "energy_meV_per_magnetic_atom": 0}, {"order": "spins opposed in 1/5 of the Ir–Ir pairs at 5.64 Å and half at 5.68 Å", "energy_meV_per_magnetic_atom": 12.5}, {"order": "spins opposed in 2/5 of the Ir–Ir pairs at 5.64 Å and all at 5.68 Å", "energy_meV_per_magnetic_atom": 34}, {"order": "spins opposed in 3/5 of the Ir–Ir pairs at 5.64 Å and none at 5.68 Å", "energy_meV_per_magnetic_atom": 42}]}, "ground_state": {"method": "r²SCAN", "program": "dft", "energy_above_hull_meV_per_atom": 0}, "notes_on_the_results": {"notes": ["By their coarse meshes of k-points, the list's energies can be several meV off.", "The polarisation is averaged over about 0.1 eV, and is negative since it favours the minority spin.", "This is the lowest state found from eight collinear starts. The list's distances and energies, per Ir, are from rougher runs with fewer k-points, on the structure relaxed from parallel spins. An order that turns over less often, as with two layers up and two down, lies closer to parallel spins, at +12.5 meV per Ir in the rougher runs, but isn't counted as the best other state. The list leaves out further states, from +39 up.", "It is a half-metal, with its gap in the majority spin.", "By the formula's charges, its Ir has four 5d electrons, and in an octahedron spin–orbit coupling usually leaves such an ion with no moment (J = 0). So the real crystal may well have no moments on Ir, and no order of them. In our tests K₂OsBr₆ and Ba₂YIrO₆ kept their moments even with the coupling, though both are really non-magnetic (Warzanowski et al., doi:10.1103/PhysRevB.108.125120, 2023; and Hammerath et al., arXiv:1707.06027, 2017)."]}}